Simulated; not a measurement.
{"material": "amorphous Nb₂O₅", "defect": "S in place of O", "method": "These results are calculated by density functional theory, in the hybrid HSE06 unless a key names another functional. The film is modelled by 6 periodic cells, with no surface, which were chosen from 8 for a low energy and a wide gap. First the learned potential PET-MAD-S 1.6 quenched them from the melt at about 60 K/ps, with springs to keep hot anions from pairing. r²SCAN then aged each by keeping whichever of over 100 local disturbances lowered it, and r²SCAN+rVV10 relaxed it to zero stress. Plain r²SCAN then relaxed its atoms once more. Each site is a random O atom of a cell. The film only relaxes about the defect, and isn't melted or annealed with it, so an impurity that was there during growth may be bonded otherwise. Our plane-wave PAW DFT code relaxed each charge at fixed volume and spin, first in r²SCAN (500 eV) from distorted starts and from the neighbouring charges' structures, and then in HSE06 (450 eV) from the best of those, at Γ. Spin–orbit coupling and zero-point motion are left out. Charged cells have Kumagai and Oba's correction, and vertical levels that of Gake et al., both in our own code, with the film's dielectric constants from perturbation theory in r²SCAN, at Γ in one to three of its cells.", "known_error": "In our tests, mostly on vacancies, H and main-group guests in oxides and nitrides, a site's thermodynamic level in HSE06 moved by 0.05 eV in VASP at the same structures (root mean square), by 0.2 in a cell four times as large, and by 0.2 with 60% more starts, which moved a mean of six sites by 0.1. Most hardly moved, and a few by 1 eV or more. Those starts moved HSE06's vertical levels by 0.4 eV, and formation energies in both HSE06 and r²SCAN by 0.2, apart from two sites in Si₃N₄. Where we compared them, HSE06's gaps of such cells lay from about 1.5 eV under measured ones (SiO₂ and AlN) to about 1 over (Nb₂O₅), so whether a level near an edge is in a real film's gap isn't settled.", "check_against_measurements": "In HSE06, eleven vertical levels in amorphous oxides were 0.9 eV from measured absorption, photoemission and detrapping energies (root mean square), which misses our bar of 0.6, though an absorption also has the attraction that these leave out. The error in a change was 1.2 eV, against 2.1 for predicting none. HSE06's thermodynamic levels in two silicate glasses failed against redox potentials in melts: under 80% of pairs were in order, and changes were worse than predicting none. A melt compensates each charge and these cells don't, and the errors follow the defect's charge, by about 1 eV for each unit.", "warnings": ["Some of these results are doubtful; see the notes after them."], "definitions": "A level is the Fermi level at which two relaxed charges are equal in energy, whatever barrier lies between them. A vertical level keeps the atoms of its first charge, and has no attraction between electron and hole. Each method's edges are its own highest filled and lowest empty levels of the same cell with nothing added. They can be tail states, and they and the film's own traps can lie on the miscoordinated atoms that a fast quench leaves. U is the level at which a charge gains an electron less that at which it loses one. It is given only at sites where every carrier is on or beside the defect, so its mean needn't be the difference of the mean levels. A carrier counts as spread if under about half of it lies in a sphere of 15 atoms' volume. So small a cell can't hold a shallow, hydrogen-like state. A state with no unpaired electron is spin-restricted. Each method has its own state of each charge, which is the lowest that it found, except that one with a spread carrier has to be 0.7 eV lower to count, and one with a carrier trapped elsewhere 0.5 eV. Charges that weren't tried can be lower, as the film itself can trap further carriers. A bond is any contact within 0.45 Å of the covalent radii's sum that no third atom bridges at over 80°. Formation energies have the Fermi level at the method's own valence edge, and exchange atoms with orthorhombic S₈ and O₂ molecules. They leave out what the glass itself gained, where undoing the defect shows a gain. An atom's spin or share is that in its Voronoi cell.", "charges_tried": ["+2", "+1", "0", "−1"], "site": "6 of 6", "place_angstrom": [3.13, 1.52, 7.48], "bonds_of_the_O_that_was_there_in_r2scan": "Nb at 1.83, Nb at 2.02 Å", "the_host_cells_atoms_by_number_of_bonds_in_r2scan": {"Nb": {"5": 9, "6": 20, "7": 1}, "O": {"2": 53, "3": 22}}, "structure_before_relaxing_made_from_the_r2scan_host": {"lattice_angstrom": [[11.808, 0.078, 0.172], [0.081, 12.061, 0.189], [0.17, 0.193, 11.564]], "positions_angstrom": {"Nb1": [1.4, 2.1, 8.36], "Nb2": [10.5, 6.53, 1.92], "Nb3": [9.65, 1.28, 10.69], "Nb4": [4.35, 5.59, 1.29], "Nb5": [10.53, -0.18, 7.41], "Nb6": [2.66, 8.62, 11.53], "Nb7": [7.25, 11.59, 5.54], "Nb8": [3.78, 3.42, 11.04], "Nb9": [8.13, 6.07, 8.19], "Nb10": [0.38, 10.86, 0.09], "Nb11": [7.42, 11.78, 2.17], "Nb12": [10.66, 3.67, 7.76], "Nb13": [3.9, 12.07, 6.89], "Nb14": [3.47, 6.8, 9.14], "Nb15": [1.7, 10.19, 8.16], "Nb16": [0.68, 6.82, 7.58], "Nb17": [5.21, 10.24, 10.02], "Nb18": [7.76, 9.81, 8.14], "Nb19": [9.31, 5.23, 4.68], "Nb20": [3.85, 11.84, 0.8], "Nb21": [2.68, 10.87, 4.25], "Nb22": [6.18, 6.66, 3.49], "Nb23": [5.4, 8.5, 6.5], "Nb24": [10.26, 8.27, 10.38], "Nb25": [0.39, 8.08, 4.06], "Nb26": [10.78, 11.49, 3.69], "Nb27": [6.91, 3.83, 10.69], "Nb28": [8.99, 3.09, 1.9], "Nb29": [7.23, 8.33, 1.03], "Nb30": [9.76, 2.01, 5.07], "O31": [9.65, 0.31, 9.01], "O32": [8.76, 11.16, 7.08], "O33": [6.53, 8.37, 2.99], "O34": [4.56, 5.55, 3.13], "O35": [7.86, 4.0, 0.78], "O36": [9.3, 9.25, 8.92], "O37": [8.95, 4.15, 8.1], "O38": [3.54, 11.09, 2.6], "O39": [8.52, 8.05, 11.17], "O40": [2.12, 8.45, 7.82], "O41": [8.92, 11.32, 3.78], "O42": [4.06, 8.52, 9.94], "O43": [11.63, 10.32, 7.73], "O44": [5.38, 2.93, 10.02], "O45": [1.07, 11.57, 3.88], "O46": [8.59, 12.14, 0.4], "O47": [10.52, 1.47, 3.41], "O48": [10.65, 0.1, 5.48], "O49": [1.2, 9.24, 1.0], "O50": [8.76, 3.35, 3.97], "O51": [7.39, 7.77, 7.79], "O52": [10.42, 3.85, 5.63], "O53": [1.55, 10.18, 10.07], "O54": [5.68, 9.51, 8.2], "O55": [1.85, -0.2, 0.31], "O56": [0.6, 7.28, 5.76], "O57": [7.88, 1.55, 2.22], "O58": [11.63, 7.89, 9.05], "O59": [11.06, 9.59, 4.28], "O60": [0.93, 3.16, 7.03], "O61": [9.0, 7.5, 2.02], "O62": [0.61, 0.41, 8.04], "O63": [2.15, 5.81, 8.1], "O64": [5.83, 7.07, 5.28], "O65": [11.31, 5.48, 7.65], "O66": [4.27, 9.58, 5.63], "O67": [11.33, 2.8, 9.3], "O68": [7.06, 9.7, 6.09], "O69": [6.43, 11.58, 3.91], "O70": [2.22, 11.02, 6.42], "O71": [6.16, 9.24, 11.4], "O72": [7.09, 10.8, 9.58], "O73": [10.04, 2.34, 0.6], "O74": [3.72, 12.33, 5.03], "O75": [10.76, 6.7, 0.09], "O76": [7.69, 5.64, 3.65], "O77": [3.58, 10.91, 8.48], "O78": [8.21, 2.59, 10.23], "O79": [10.92, 9.77, 11.18], "O80": [10.13, 4.73, 2.36], "O81": [9.44, 6.61, 9.2], "O82": [2.89, 4.44, 0.81], "O83": [3.63, 1.73, 0.57], "O84": [8.56, 5.84, 6.23], "O85": [6.29, 6.77, 12.87], "O86": [10.43, 6.61, 4.22], "O87": [5.85, 12.08, 6.72], "O88": [8.09, 1.23, 5.4], "O89": [7.86, 10.03, 1.57], "O90": [5.8, 11.97, 1.4], "O91": [12.19, 7.25, 2.57], "O92": [4.55, 7.18, 7.61], "O93": [3.89, 10.16, 11.7], "O94": [3.44, 7.24, 1.1], "O95": [5.35, 4.08, 0.52], "O96": [11.53, 12.59, 11.05], "O97": [1.99, 9.0, 4.07], "O98": [11.13, 11.21, 1.91], "O99": [4.16, 5.46, 10.14], "O100": [2.41, 2.93, 9.84], "O101": [6.97, 5.29, 9.54], "O102": [1.99, 7.28, 10.41], "O103": [4.86, 12.02, 10.57], "O104": [10.28, 1.85, 7.01], "S105": [3.13, 1.52, 7.48]}}, "gap_in_hse06_ev": 4.32, "gap_in_r2scan_ev": 3.23, "levels": [{"charges": "+2/+1", "above_valence_edge_in_hse06_ev": 3.44, "below_conduction_edge_in_hse06_ev": 0.88, "above_valence_edge_in_r2scan_ev": 2.57}, {"charges": "+1/0", "above_valence_edge_in_hse06_ev": 1.95, "below_conduction_edge_in_hse06_ev": 2.37, "above_valence_edge_in_r2scan_ev": 1.13}, {"charges": "0/−1", "above_valence_edge_in_hse06_ev": 4.04, "below_conduction_edge_in_hse06_ev": 0.28, "above_valence_edge_in_r2scan_ev": 3.19, "notes_on_hse06": ["Here the spin changes on the atoms beside the S, and hardly on the S itself."]}, {"charges": "+2/0", "above_valence_edge_in_hse06_ev": 2.69, "below_conduction_edge_in_hse06_ev": 1.62, "above_valence_edge_in_r2scan_ev": 1.85}], "vertical_levels": [{"from_charge": "+1", "to_charge": "+2", "above_valence_edge_in_hse06_ev": 0.01, "below_conduction_edge_in_hse06_ev": 4.31}, {"from_charge": "+1", "to_charge": "0", "above_valence_edge_in_hse06_ev": 3.49, "below_conduction_edge_in_hse06_ev": 0.82}, {"from_charge": "0", "to_charge": "+1", "above_valence_edge_in_hse06_ev": 0.62, "below_conduction_edge_in_hse06_ev": 3.7}, {"from_charge": "−1", "to_charge": "0", "above_valence_edge_in_hse06_ev": 2.93, "below_conduction_edge_in_hse06_ev": 1.38}], "u_by_charge_in_hse06_ev": {"+1": -1.49, "0": 2.09}, "states_in_hse06": [{"charge": "+2", "unpaired_electrons": 0, "carriers": "on or beside the defect", "lowest_of_the_charges_tried_at_fermi_levels": "below 2.69 eV", "formation_energy_in_r2scan_ev": -0.86, "correction_included_in_hse06_ev": 0.16, "bonds_of_the_added_S": "O at 1.68, Nb at 2.37 Å", "new_bonds_between_anions": ["O74–S105 at 1.68 Å"], "unpaired_electrons_tried_in_either_method": [0, 2], "starts": {"HSE06": 2, "r²SCAN": 19}, "largest_force_ev_per_angstrom": 0.036, "relaxed_positions_of_atoms_that_moved_over_0.15_angstrom": {"Nb1": [0.77, 1.9, 9.16], "Nb3": [9.51, 1.28, 10.61], "Nb4": [4.24, 5.67, 0.99], "Nb6": [2.55, 8.73, 11.48], "Nb7": [7.51, 11.47, 5.39], "Nb8": [3.7, 3.15, 11.26], "Nb13": [4.4, 11.33, 6.9], "Nb14": [3.47, 6.99, 9.14], "Nb19": [9.0, 5.18, 4.78], "Nb20": [3.82, 11.7, 0.97], "Nb22": [5.98, 6.54, 3.32], "Nb23": [5.62, 8.37, 6.46], "Nb27": [6.73, 3.72, 10.64], "O33": [6.38, 8.26, 2.91], "O34": [4.37, 5.6, 2.87], "O35": [7.69, 3.87, 0.7], "O37": [8.98, 4.29, 8.22], "O38": [3.67, 11.11, 2.75], "O39": [8.56, 8.23, 11.17], "O42": [3.96, 8.76, 9.85], "O44": [5.16, 2.89, 10.0], "O50": [8.97, 3.38, 3.85], "O51": [7.2, 7.87, 7.85], "O52": [10.21, 3.89, 5.8], "O54": [5.53, 9.89, 8.0], "O60": [0.83, 3.07, 7.79], "O61": [8.8, 7.3, 1.97], "O64": [5.63, 7.08, 5.14], "O66": [4.55, 9.73, 5.66], "O67": [10.8, 2.77, 9.53], "O68": [7.26, 9.61, 6.04], "O69": [6.54, 11.48, 3.86], "O70": [2.4, 10.81, 6.36], "O74": [3.93, 12.34, 5.09], "O75": [10.79, 6.97, 0.16], "O76": [7.41, 5.45, 3.7], "O77": [3.49, 11.17, 8.57], "O78": [7.98, 2.4, 10.2], "O79": [10.9, 9.96, 11.06], "O80": [10.13, 4.7, 1.89], "O81": [9.31, 6.7, 9.25], "O82": [2.79, 4.42, 0.61], "O83": [3.62, 1.62, 0.88], "O84": [8.31, 5.87, 6.34], "O85": [6.21, 6.71, 12.76], "O86": [10.13, 6.38, 4.13], "O87": [6.22, 11.97, 6.62], "O88": [8.25, 1.23, 5.31], "O91": [12.07, 7.19, 2.73], "O92": [4.6, 7.33, 7.61], "O93": [3.9, 10.11, 11.85], "O94": [3.29, 7.29, 1.0], "O95": [5.21, 3.97, 0.47], "O96": [11.66, 12.77, 10.95], "O97": [2.15, 9.0, 4.04], "O99": [4.34, 6.0, 10.35], "O100": [2.26, 2.49, 10.15], "S105": [3.56, 1.43, 6.1]}}, {"charge": "+1", "unpaired_electrons": 1, "carriers": "on or beside the defect", "formation_energy_in_r2scan_ev": 1.71, "correction_included_in_hse06_ev": 0.06, "bonds_of_the_added_S": "Nb at 2.56, Nb at 2.63 Å", "atoms_with_most_spin": [{"atom": "S105", "spin": 0.91}], "unpaired_electrons_tried_in_either_method": [1], "starts": {"HSE06": 3, "r²SCAN": 19}, "largest_force_ev_per_angstrom": 0.033, "relaxed_positions_of_atoms_that_moved_over_0.15_angstrom": {"Nb7": [7.5, 11.37, 5.4], "Nb13": [4.24, 11.56, 6.69], "Nb17": [5.32, 10.17, 10.14], "Nb19": [9.14, 5.17, 4.76], "Nb21": [2.57, 11.08, 4.16], "Nb23": [5.62, 8.33, 6.67], "Nb25": [0.58, 8.24, 4.01], "O35": [7.77, 3.85, 0.83], "O38": [3.49, 11.28, 2.55], "O45": [1.02, 11.85, 3.81], "O56": [0.62, 7.41, 5.67], "O59": [11.19, 9.66, 4.24], "O61": [8.93, 7.33, 2.03], "O66": [4.58, 9.67, 5.98], "O68": [7.26, 9.6, 6.13], "O69": [6.49, 11.42, 3.89], "O70": [2.29, 10.85, 6.25], "O76": [7.54, 5.52, 3.71], "O77": [3.55, 11.04, 8.4], "O80": [10.15, 4.64, 2.12], "O84": [8.43, 5.81, 6.32], "O86": [10.26, 6.42, 4.18], "O87": [6.1, 11.89, 6.61], "O97": [2.17, 9.16, 3.96], "S105": [3.71, 1.88, 7.33]}}, {"charge": "0", "unpaired_electrons": 0, "lowest_of_the_charges_tried_at_fermi_levels": "above 2.69 eV and below 4.04 eV", "formation_energy_in_r2scan_ev": 2.84, "bonds_of_the_added_S": "Nb at 2.24, Nb at 2.58 Å", "other_minima": [{"uncorrected_energy_over_this_in_hse06_ev": 0.08, "unpaired_electrons": 0}], "unpaired_electrons_tried_in_either_method": [0, 2], "starts": {"HSE06": 3, "r²SCAN": 16}, "largest_force_ev_per_angstrom": 0.042, "relaxed_positions_of_atoms_that_moved_over_0.15_angstrom": {"Nb1": [1.55, 2.31, 8.5], "Nb5": [10.28, -0.15, 7.38], "Nb8": [3.84, 3.41, 11.24], "Nb12": [10.83, 3.68, 7.7], "Nb13": [4.03, 12.19, 6.81], "Nb15": [1.85, 10.41, 8.21], "Nb18": [7.72, 9.65, 8.13], "O31": [9.56, 0.43, 8.98], "O37": [9.11, 4.16, 8.11], "O40": [2.0, 8.66, 7.78], "O43": [11.71, 10.76, 7.95], "O62": [1.39, 0.55, 8.41], "O67": [11.49, 2.9, 9.29], "O70": [2.29, 11.16, 6.41], "O77": [3.72, 11.02, 8.44], "O99": [4.23, 5.63, 10.3], "O100": [2.5, 3.16, 9.97], "S105": [3.83, 2.26, 7.3]}}, {"charge": "−1", "unpaired_electrons": 1, "carriers": "on or beside the defect", "lowest_of_the_charges_tried_at_fermi_levels": "above 4.04 eV", "formation_energy_in_r2scan_ev": 6.03, "correction_included_in_hse06_ev": -0.04, "bonds_of_the_added_S": "Nb at 2.23, Nb at 2.53 Å", "atoms_with_most_spin": [{"atom": "Nb1", "spin": 0.71, "from_the_added_atom_angstrom": 2.5, "bonds": "O at 1.76, O at 2.01, O at 2.02, O at 2.20, S at 2.53 Å"}], "other_minima": [{"uncorrected_energy_over_this_in_hse06_ev": -0.06, "unpaired_electrons": 1, "carriers": "some trapped elsewhere in the film"}], "unpaired_electrons_tried_in_either_method": [1], "starts": {"HSE06": 2, "r²SCAN": 14}, "largest_force_ev_per_angstrom": 0.023, "relaxed_positions_of_atoms_that_moved_over_0.15_angstrom": {"Nb1": [1.31, 2.16, 8.52], "O41": [9.05, 11.33, 3.65], "O60": [0.81, 3.18, 7.17], "O67": [11.11, 2.8, 9.36], "O69": [6.57, 11.52, 3.92], "O74": [3.86, 12.22, 4.98], "O98": [11.29, 11.25, 1.92], "O100": [2.35, 2.97, 10.04], "S105": [3.59, 2.09, 7.4]}}], "notes_on_the_results": {"warnings": ["A later check found that this learned potential's quench tends to leave Nb₂O₅ too open. We haven't tested how that affects the defects."]}}